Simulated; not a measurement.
{"formula": "PbTe", "space_group": "Fm-3m", "property": "relaxed structure and ground state", "method": {"name": "revPBE+D3", "program": "dft", "in_general": "The crystal is relaxed with density functional theory in a plane-wave PAW code, using revPBE+D3, with spin. That is revPBE, a GGA functional, with the D3(BJ) correction for dispersion forces. DFT starts from a learned potential's guess (PET-MAD or PET-OMat) where that lies near the starting structure, and from the starting structure too where the guess goes far. A few collinear magnetic orders are tried wherever a moment survives, and the relaxation keeps the starting symmetry unless such an order lowers it. All this is at 0 K, for perfectly ordered crystals, without zero-point energy, spin–orbit coupling or a Hubbard U.", "caveats": ["Spin–orbit coupling, which is left out, may narrow or close this gap. In our tests on 186 insulators with lead, pooled over methods from PBE and r²SCAN to hybrids and G₀W₀, it took 0.3 eV off the gap in the median, and up to 1.4."]}, "structure": {"cell": {"a": 6.44}, "sites": [["Pb", "4a", 0, 0, 0], ["Te", "4b", 0.5, 0.5, 0.5]], "relaxed_in": "revPBE+D3", "starting_structure": "a measured one from the Crystallography Open Database", "before_relaxation": {"space_group": "Fm-3m", "cell": {"a": 6.454}, "sites": [["Pb", "4a", 0, 0, 0], ["Te", "4b", 0.5, 0.5, 0.5]]}}, "values": {"volume_Å3_per_atom": 33.39, "density_g_per_cm3": 8.33, "formation_energy_eV_per_atom": -0.372, "band_gap_eV": 0.75, "least_direct_gap_eV": 0.75, "magnetic_order": "none"}, "measured": ["Measured at 298 K: a = 6.454 Å (Noda et al., Acta Crystallographica C, 1987; COD 9011358). The relaxed volume is 0.7% smaller."], "notes_on_the_results": {"notes": ["Relaxed PbTe: space group Fm-3m, 2 atoms in the primitive cell, 33.39 Å³ per atom, 8.33 g/cm³", "Neighbours: Pb has 6 Te at 3.22 Å [PbTe₆ octahedron]. Te has 6 Pb at 3.22 Å.", "Formation energy: −0.372 eV per atom, from fcc Pb (space group Fm-3m) and trigonal Te (space group P3_121).", "Magnetism: no moments survive from a start with parallel spins.", "Band gap (revPBE+D3): 0.75 eV, direct, at L. Spin–orbit coupling, which is left out, may narrow or close this gap. In our tests on 186 insulators with lead, pooled over methods from PBE and r²SCAN to hybrids and G₀W₀, it took 0.3 eV off the gap in the median, and up to 1.4."]}, "run_times": {"this_calculation": ["revPBE+D3 single point, 2 runs (2 atoms): 2 s (5×5×5 k-mesh, spin-polarised) and 5 s (8×8×8 k-mesh) on 4 vCPUs (Intel Xeon).", "revPBE+D3 relaxation (2 atoms, 5×5×5 k-mesh, 5 steps): 3 s on 4 vCPUs (Intel Xeon).", "revPBE+D3 single point with band energies, 2 runs (2 atoms, 7×7×7 k-mesh): 2 s (bands at 72 k-points) and 3 s (bands at 4 k-points) on 4 vCPUs (Intel Xeon).", "s-dftd3, D3 dispersion energies at several volumes (2 atoms): 1 s on 4 vCPUs (AMD EPYC).", "Together these used 64 vCPU-seconds."]}}